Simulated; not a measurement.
{"material": "amorphous Zn₀.₉Ti₀.₁O₁.₁ on monolayer MoS₂", "family": "amorphous insulators on monolayer channels", "design": {"channel": "MoS2", "host": "Zn", "guest": "Ti", "share": 0.1, "nitrogen": 0}, "what": "one periodic stack of amorphous Zn₀.₉Ti₀.₁O₁.₁ and monolayer MoS₂, with two interfaces", "formula": "Mo12Ti7Zn63H8O81S24", "method": "A stack is periodic, with one perfect trigonal prismatic sheet of 12 formula units between the two faces of a film of the insulator. The film was melted and quenched alone by the learned potential PET-MAD, with every mass set to 25 u, and four hydrogens on each face, which extra anions balance (two H₂O in an oxide). Restraints kept it within 21 Å, the anions apart, and each hydrogen on an anion near its face. That potential, with D3's dispersion, laid the sheet on the film and set the stack's height. Then r²SCAN+rVV10 relaxed its atoms for up to about eight steps at Γ, and r²SCAN at one other k-point lined up the sheet and the film's middle by the potentials at their atoms. The insulator's edges are medians over 6 cells of the glass alone, which PET-MAD quenched and r²SCAN relaxed. They are from PBE0 with 1/ε∞ of exact exchange, in one snapshot of PET-MAD's zero-point and 300 K vibrations. The sheet is cut from the 2H crystal, as r²SCAN+rVV10 relaxes that. Its edges are the free sheet's in HSE06, each moved as spin–orbit coupling moves r²SCAN's. The code is our DFT code, but for the crystal, the spin–orbit shifts and the glass's ε∞, which are VASP's.", "check_against_measurements": {"summary": "This method failed its check, against 20 barriers for holes by photoemission on MoS₂ and WS₂ of one or more layers. A change of insulator was 1.31 eV off (root mean square), where 0.5 was allowed and predicting no change gives 1.28. The values were 1.0 eV off, and the worst, one each of TiO₂ and ZnO, 2.5 eV. Three changes of channel on silica were 0.95 eV off, against 0.57. Six conduction edges by internal photoemission were from 0.4 eV too low to 1.4 eV too high. These figures are from before hydrogen was tethered to the anions in the melt. The channel's gap, which the barrier for electrons subtracts, is unchecked, as are the density, the permittivity and the bonds.", "properties": {}}, "caveats": ["The barriers rest on the dipoles of the film's faces, which the potential and the assumed amount of hydrogen set, and the standard errors leave that out. The potential feels no long-range field, and nothing keeps a film unpolarised. So a stack's barriers are for the film's middle, between faces whose own can differ by 2 eV. An insulator that is grown on a sheet may meet it quite differently, and its screening of the sheet's gap isn't included.", "A stack has a gap if r²SCAN gives it over 0.3 eV at its one k-point. The others are averaged in, and the mean is unsound if they are the majority.", "By our own rule, a cell is partly crystallised if its cations' strongest Bragg peak is over half a perfect crystal's. Glassy ones have 0.15 to 0.4 of it, and some lie between.", "The hybrid's gaps of these glasses can miss those of real films by about 2 eV either way. Silica's is 9.9 eV against a measured 8.9 (Afanas'ev and Stesmans, 2000).", "The quick quench leaves defects in some films, such as molecules of water, or silicon with under four anions."], "against_photoemission": "This very pair wasn't compared. In the check's ZnO on multilayer MoS₂, the barrier for holes is 2.50 eV below one group's measured value. This design may miss by another amount.", "this_stack": {"electron_barrier_ev": 0.723, "hole_barrier_ev": 0.569, "r2scan_gap_at_one_k_point_ev": 1.612}, "mean_of_all_stacks": {"electron_barrier_ev": 0.715, "hole_barrier_ev": 0.578, "percent_with_a_gap": 100.0}, "partly_crystallised": false, "strongest_bragg_peak_of_the_cations": 0.226, "closest_pair_across_without_hydrogen": {"atoms": "S–O", "angstrom": 2.71}, "hydrogens_on_no_anion": 0, "oxygens_with_two_or_more_hydrogens": 0, "quench_ps": 16.5, "structure_from_learned_potential": {"lattice_angstrom": [[11.0, 0.0, 0.0], [-5.5, 9.526, 0.0], [0.0, 0.0, 26.739]], "sites_fractional": [["Mo", 0.1708, 0.6524, 0.0573], ["S", 0.8389, 0.3217, 0.9985], ["S", 0.838, 0.3198, 0.1149], ["Mo", 0.3388, 0.9856, 0.0571], ["S", 0.0043, 0.6539, 0.9996], ["S", 0.0046, 0.6514, 0.1162], ["Mo", 0.1705, 0.1529, 0.0566], ["S", 0.839, 0.8176, 0.0008], ["S", 0.8371, 0.8195, 0.1167], ["Mo", 0.3382, 0.4885, 0.0561], ["S", 0.0036, 0.1522, 0.9987], ["S", 0.0057, 0.1549, 0.1152], ["Mo", 0.5039, 0.8182, 0.0572], ["S", 0.1706, 0.4872, 0.9983], ["S", 0.172, 0.4863, 0.1148], ["Mo", 0.5062, 0.3206, 0.0553], ["S", 0.1687, 0.9819, 0.0007], ["S", 0.1731, 0.9885, 0.1157], ["Mo", 0.6708, 0.6528, 0.0578], ["S", 0.3377, 0.3207, 0.998], ["S", 0.3398, 0.3213, 0.1127], ["Mo", 0.8384, 0.9857, 0.0577], ["S", 0.5064, 0.6543, 0.9987], ["S", 0.5033, 0.6525, 0.1153], ["Mo", 0.6716, 0.1538, 0.0561], ["S", 0.3375, 0.8183, 0.999], ["S", 0.3381, 0.8192, 0.1156], ["Mo", 0.8384, 0.4872, 0.0573], ["S", 0.5038, 0.1518, 0.9974], ["S", 0.5059, 0.1552, 0.1133], ["Mo", 0.0035, 0.8175, 0.0589], ["S", 0.6737, 0.4893, 0.9985], ["S", 0.6701, 0.4849, 0.1152], ["Mo", 0.0051, 0.3204, 0.0567], ["S", 0.6714, 0.985, 0.9992], ["S", 0.6705, 0.9875, 0.115], ["Zn", 0.148, 0.7583, 0.601], ["Zn", 0.2716, 0.3332, 0.4278], ["O", 0.9395, 0.5859, 0.2935], ["O", 0.496, 0.068, 0.4952], ["O", 0.7786, 0.0308, 0.3507], ["O", 0.3825, 0.3146, 0.7989], ["O", 0.2495, 0.525, 0.825], ["Zn", 0.5953, 0.4349, 0.8177], ["O", 0.5017, 0.2398, 0.4047], ["Zn", 0.7577, 0.8905, 0.5123], ["O", 0.7466, 0.8624, 0.5868], ["Zn", 0.028, 0.1972, 0.6703], ["O", 0.3121, 0.1316, 0.2941], ["O", 0.3418, 0.5412, 0.5243], ["Zn", 0.6148, 0.9276, 0.8154], ["Zn", 0.4353, 0.744, 0.7117], ["O", 0.0734, 0.7262, 0.7646], ["Zn", 0.3181, 0.7197, 0.8358], ["O", 0.9579, 0.9456, 0.5189], ["Zn", 0.9182, 0.5304, 0.7669], ["Zn", 0.2897, 0.4613, 0.2506], ["Zn", 0.8884, 0.5877, 0.6177], ["Zn", 0.015, 0.0522, 0.8847], ["Zn", 0.0902, 0.9625, 0.3984], ["O", 0.1186, 0.3666, 0.4162], ["O", 0.209, 0.8092, 0.2494], ["Zn", 0.0728, 0.3705, 0.8329], ["Zn", 0.5043, 0.0512, 0.6648], ["O", 0.7854, 0.7931, 0.6953], ["Zn", 0.9063, 0.2282, 0.483], ["O", 0.2122, 0.897, 0.36], ["O", 0.3798, 0.3103, 0.601], ["O", 0.3364, 0.4064, 0.3184], ["Ti", 0.2545, 0.8198, 0.4176], ["O", 0.2117, 0.1284, 0.899], ["O", 0.0681, 0.0558, 0.642], ["O", 0.9127, 0.1286, 0.7281], ["Zn", 0.5614, 0.9294, 0.3457], ["O", 0.2652, 0.6606, 0.4449], ["Zn", 0.6526, 0.1634, 0.5467], ["O", 0.5747, 0.3008, 0.8672], ["Zn", 0.992, 0.3358, 0.5747], ["O", 0.7074, 0.5542, 0.3561], ["O", 0.4453, 0.9224, 0.405], ["Zn", 0.6421, 0.189, 0.2596], ["O", 0.7027, 0.3511, 0.5538], ["O", 0.2175, 0.1599, 0.3856], ["Ti", 0.7566, 0.5414, 0.2939], ["Zn", 0.5759, 0.3541, 0.6009], ["Zn", 0.8495, 0.4955, 0.5132], ["O", 0.7004, 0.532, 0.6382], ["Zn", 0.2962, 0.3549, 0.5447], ["O", 0.5885, 0.9241, 0.6827], ["O", 0.4587, 0.5763, 0.7265], ["Zn", 0.4456, 0.6525, 0.4645], ["O", 0.9319, 0.4053, 0.7163], ["O", 0.4224, 0.6568, 0.2385], ["O", 0.501, 0.8326, 0.8739], ["O", 0.0826, 0.2348, 0.5495], ["O", 0.1279, 0.4797, 0.2371], ["O", 0.9694, 0.6692, 0.5493], ["O", 0.2734, 0.7308, 0.558], ["Ti", 0.3815, 0.4451, 0.6715], ["O", 0.7479, 0.931, 0.2387], ["Zn", 0.4058, 0.5871, 0.3524], ["O", 0.6069, 0.6167, 0.8203], ["Zn", 0.3832, 0.135, 0.4656], ["Zn", 0.0665, 0.8543, 0.5209], ["Zn", 0.4486, 0.2714, 0.2407], ["O", 0.8229, 0.9131, 0.9025], ["Zn", 0.1069, 0.508, 0.6783], ["O", 0.7518, 0.0725, 0.5173], ["O", 0.3493, 0.0069, 0.7083], ["Zn", 0.3803, 0.9376, 0.5469], ["O", 0.7266, 0.5049, 0.7587], ["Zn", 0.7637, 0.7833, 0.8472], ["Zn", 0.9933, 0.8907, 0.6882], ["O", 0.4407, 0.5134, 0.4169], ["O", 0.0385, 0.7563, 0.6572], ["Zn", 0.3893, 0.4951, 0.7964], ["O", 0.4191, 0.3163, 0.6986], ["Zn", 0.2461, 0.114, 0.6094], ["Zn", 0.1156, 0.7488, 0.312], ["O", 0.2661, 0.6917, 0.6719], ["Zn", 0.6288, 0.399, 0.7013], ["Zn", 0.1987, 0.8068, 0.7048], ["Zn", 0.7392, 0.844, 0.3905], ["O", 0.9011, 0.826, 0.3993], ["Zn", 0.6883, 0.7026, 0.6314], ["Zn", 0.7469, 0.9433, 0.7175], ["O", 0.053, 0.6498, 0.4041], ["Ti", 0.2221, 0.2191, 0.3214], ["Zn", 0.9882, 0.4309, 0.2844], ["O", 0.9506, 0.3739, 0.3543], ["O", 0.2403, 0.6147, 0.3433], ["Zn", 0.6806, 0.6678, 0.7506], ["Zn", 0.2628, 0.6789, 0.235], ["O", 0.901, 0.3824, 0.8183], ["O", 0.5327, 0.0159, 0.5954], ["Zn", 0.822, 0.3075, 0.6545], ["Zn", 0.3024, 0.1558, 0.7465], ["Zn", 0.6956, 0.3017, 0.423], ["O", 0.9572, 0.1087, 0.4348], ["Zn", 0.682, 0.9807, 0.6154], ["Zn", 0.8462, 0.2386, 0.7616], ["O", 0.1778, 0.7719, 0.8574], ["Zn", 0.6012, 0.7518, 0.2668], ["O", 0.7498, 0.4835, 0.4491], ["Ti", 0.1122, 0.5189, 0.3897], ["O", 0.9792, 0.8696, 0.8413], ["O", 0.6391, 0.3681, 0.2718], ["O", 0.578, 0.7614, 0.3406], ["Zn", 0.3745, 0.6554, 0.5893], ["Ti", 0.1213, 0.8731, 0.8075], ["Zn", 0.8621, 0.0794, 0.2822], ["O", 0.7235, 0.6661, 0.2543], ["O", 0.9834, 0.4193, 0.507], ["Zn", 0.0835, 0.1219, 0.4887], ["O", 0.8381, 0.2389, 0.2524], ["Zn", 0.4512, 0.0111, 0.7709], ["O", 0.7598, 0.897, 0.789], ["O", 0.3086, 0.0285, 0.8101], ["O", 0.2957, 0.3008, 0.2249], ["O", 0.7719, 0.1875, 0.4234], ["O", 0.2239, 0.9578, 0.5716], ["O", 0.6288, 0.8246, 0.4556], ["Ti", 0.9251, 0.194, 0.382], ["Zn", 0.1757, 0.5702, 0.509], ["O", 0.4916, 0.1369, 0.212], ["O", 0.4778, 0.5986, 0.6268], ["O", 0.0983, 0.9963, 0.7504], ["Zn", 0.7123, 0.2709, 0.842], ["O", 0.2875, 0.2336, 0.486], ["Zn", 0.9715, 0.0492, 0.7837], ["Zn", 0.6078, 0.0013, 0.4562], ["O", 0.1944, 0.3829, 0.6695], ["O", 0.8686, 0.1692, 0.6226], ["Zn", 0.4069, 0.0933, 0.3525], ["O", 0.6299, 0.2546, 0.6609], ["O", 0.5167, 0.0442, 0.3066], ["O", 0.9831, 0.4705, 0.6183], ["O", 0.0362, 0.1785, 0.318], ["O", 0.0032, 0.1772, 0.8374], ["O", 0.6529, 0.1185, 0.792], ["Zn", 0.57, 0.4475, 0.4077], ["O", 0.2024, 0.9181, 0.4605], ["Zn", 0.8724, 0.6415, 0.4059], ["Zn", 0.3723, 0.194, 0.8555], ["O", 0.4298, 0.8236, 0.7766], ["Zn", 0.3592, 0.9876, 0.2501], ["Zn", 0.95, 0.0357, 0.584], ["H", 0.8685, 0.257, 0.2179], ["H", 0.7694, 0.7006, 0.2226], ["H", 0.7256, 0.9568, 0.207], ["H", 0.2663, 0.2784, 0.1906], ["H", 0.1925, 0.807, 0.8911], ["H", 0.5025, 0.8805, 0.9041], ["H", 0.7584, 0.9369, 0.9177], ["H", 0.2269, 0.0995, 0.9312]]}, "structure_after_r2scan": {"lattice_angstrom": [[11.0, 0.0, 0.0], [-5.5, 9.526, 0.0], [0.0, 0.0, 26.739]], "sites_fractional": [["Mo", 0.2674, 0.6748, 0.0651], ["S", 0.9353, 0.3435, 0.0055], ["S", 0.9331, 0.3409, 0.1227], ["Mo", 0.4353, 0.0087, 0.0646], ["S", 0.1013, 0.6752, 0.0064], ["S", 0.1005, 0.6745, 0.1236], ["Mo", 0.2676, 0.1746, 0.0645], ["S", 0.9347, 0.8407, 0.006], ["S", 0.9331, 0.8409, 0.1233], ["Mo", 0.434, 0.5081, 0.0646], ["S", 0.1001, 0.1749, 0.0062], ["S", 0.0992, 0.1737, 0.122], ["Mo", 0.5995, 0.8405, 0.0644], ["S", 0.2677, 0.509, 0.0061], ["S", 0.2672, 0.5075, 0.1232], ["Mo", 0.6012, 0.3411, 0.064], ["S", 0.2675, 0.0071, 0.0068], ["S", 0.2681, 0.0081, 0.123], ["Mo", 0.767, 0.6748, 0.0644], ["S", 0.4338, 0.3413, 0.0059], ["S", 0.4357, 0.3413, 0.1227], ["Mo", 0.9334, 0.0068, 0.0641], ["S", 0.6001, 0.6743, 0.0059], ["S", 0.6003, 0.6748, 0.1231], ["Mo", 0.7676, 0.1761, 0.0632], ["S", 0.4332, 0.8408, 0.0063], ["S", 0.4344, 0.8424, 0.1235], ["Mo", 0.9342, 0.5085, 0.0646], ["S", 0.6002, 0.1747, 0.0051], ["S", 0.6032, 0.1756, 0.1222], ["Mo", 0.1003, 0.841, 0.065], ["S", 0.7679, 0.5087, 0.0059], ["S", 0.767, 0.5079, 0.1229], ["Mo", 0.1006, 0.3421, 0.0644], ["S", 0.7665, 0.0075, 0.006], ["S", 0.7668, 0.0093, 0.1217], ["Zn", 0.1201, 0.7619, 0.5967], ["Zn", 0.2513, 0.3344, 0.4258], ["O", 0.9055, 0.5805, 0.2879], ["O", 0.4738, 0.0664, 0.4938], ["O", 0.7606, 0.0355, 0.3494], ["O", 0.3596, 0.298, 0.7983], ["O", 0.2259, 0.5062, 0.8228], ["Zn", 0.5714, 0.4198, 0.8174], ["O", 0.4852, 0.2455, 0.4043], ["Zn", 0.7359, 0.8899, 0.5105], ["O", 0.7254, 0.856, 0.585], ["Zn", 0.0049, 0.1879, 0.6698], ["O", 0.2912, 0.1344, 0.2913], ["O", 0.3206, 0.5448, 0.5235], ["Zn", 0.59, 0.9112, 0.8144], ["Zn", 0.4174, 0.73, 0.7101], ["O", 0.0554, 0.7111, 0.7614], ["Zn", 0.2946, 0.7014, 0.8335], ["O", 0.9366, 0.9467, 0.5164], ["Zn", 0.8979, 0.5168, 0.7655], ["Zn", 0.2662, 0.4644, 0.2485], ["Zn", 0.8655, 0.5793, 0.6174], ["Zn", 0.996, 0.0243, 0.885], ["Zn", 0.0725, 0.9709, 0.3954], ["O", 0.1009, 0.3709, 0.4128], ["O", 0.1798, 0.8064, 0.2532], ["Zn", 0.0498, 0.3494, 0.8322], ["Zn", 0.482, 0.0418, 0.6625], ["O", 0.7624, 0.7823, 0.695], ["Zn", 0.8845, 0.229, 0.4806], ["O", 0.2006, 0.9116, 0.3581], ["O", 0.3598, 0.3108, 0.6003], ["O", 0.3246, 0.4131, 0.3144], ["Ti", 0.2363, 0.8274, 0.4147], ["O", 0.1928, 0.1027, 0.9022], ["O", 0.0452, 0.0469, 0.6413], ["O", 0.8923, 0.1163, 0.7284], ["Zn", 0.5435, 0.9371, 0.3435], ["O", 0.2327, 0.6603, 0.4419], ["Zn", 0.6312, 0.1593, 0.5455], ["O", 0.5508, 0.2833, 0.8668], ["Zn", 0.9696, 0.3283, 0.573], ["O", 0.6835, 0.5508, 0.3525], ["O", 0.4273, 0.9247, 0.4031], ["Zn", 0.6129, 0.1908, 0.2536], ["O", 0.6764, 0.3468, 0.5499], ["O", 0.201, 0.1681, 0.3817], ["Ti", 0.7254, 0.5391, 0.2888], ["Zn", 0.5548, 0.3494, 0.5994], ["Zn", 0.8286, 0.4947, 0.5121], ["O", 0.6775, 0.5248, 0.6376], ["Zn", 0.2802, 0.3601, 0.5434], ["O", 0.5679, 0.9148, 0.682], ["O", 0.4401, 0.5628, 0.7245], ["Zn", 0.4262, 0.654, 0.4648], ["O", 0.9116, 0.3935, 0.7144], ["O", 0.3987, 0.6588, 0.2325], ["O", 0.4772, 0.8208, 0.8738], ["O", 0.0673, 0.2334, 0.5504], ["O", 0.1032, 0.481, 0.2349], ["O", 0.945, 0.6697, 0.5479], ["O", 0.2479, 0.7298, 0.5571], ["Ti", 0.3588, 0.4319, 0.6681], ["O", 0.7334, 0.9323, 0.2386], ["Zn", 0.3948, 0.5898, 0.3513], ["O", 0.5864, 0.6028, 0.819], ["Zn", 0.3664, 0.1403, 0.4653], ["Zn", 0.044, 0.854, 0.5173], ["Zn", 0.4148, 0.266, 0.2337], ["O", 0.8048, 0.8839, 0.9068], ["Zn", 0.0855, 0.4981, 0.6756], ["O", 0.7319, 0.0725, 0.5147], ["O", 0.3274, 0.9941, 0.7065], ["Zn", 0.3583, 0.9348, 0.5448], ["O", 0.7046, 0.4886, 0.7581], ["Zn", 0.7446, 0.7674, 0.8465], ["Zn", 0.9709, 0.8808, 0.6874], ["O", 0.4215, 0.516, 0.4162], ["O", 0.0174, 0.7475, 0.656], ["Zn", 0.366, 0.4782, 0.7929], ["O", 0.395, 0.3028, 0.6971], ["Zn", 0.2233, 0.1143, 0.6076], ["Zn", 0.0819, 0.7434, 0.3152], ["O", 0.2504, 0.6793, 0.6683], ["Zn", 0.6043, 0.3866, 0.7004], ["Zn", 0.1799, 0.7937, 0.7014], ["Zn", 0.7212, 0.8498, 0.3867], ["O", 0.8837, 0.8316, 0.3936], ["Zn", 0.6626, 0.6953, 0.6303], ["Zn", 0.7241, 0.9314, 0.7185], ["O", 0.0382, 0.6623, 0.3896], ["Ti", 0.2043, 0.2263, 0.3172], ["Zn", 0.9602, 0.4314, 0.2815], ["O", 0.9324, 0.3795, 0.3522], ["O", 0.2282, 0.6113, 0.3394], ["Zn", 0.658, 0.6519, 0.749], ["Zn", 0.2383, 0.681, 0.2374], ["O", 0.8793, 0.3652, 0.817], ["O", 0.5122, 0.0076, 0.5933], ["Zn", 0.7996, 0.2989, 0.653], ["Zn", 0.28, 0.1424, 0.7445], ["Zn", 0.6811, 0.3087, 0.4203], ["O", 0.9429, 0.1163, 0.433], ["Zn", 0.6607, 0.9724, 0.615], ["Zn", 0.8225, 0.2262, 0.7592], ["O", 0.1526, 0.7505, 0.8547], ["Zn", 0.5747, 0.7539, 0.2634], ["O", 0.7372, 0.4916, 0.4463], ["Ti", 0.0992, 0.5246, 0.3856], ["O", 0.9594, 0.8518, 0.8399], ["O", 0.6054, 0.3688, 0.2638], ["O", 0.5591, 0.7674, 0.3372], ["Zn", 0.3431, 0.6564, 0.5945], ["Ti", 0.1004, 0.8571, 0.8046], ["Zn", 0.8413, 0.0853, 0.2813], ["O", 0.7017, 0.6724, 0.2509], ["O", 0.9626, 0.4174, 0.506], ["Zn", 0.0638, 0.1263, 0.4885], ["O", 0.8097, 0.2399, 0.2496], ["Zn", 0.4288, 0.9958, 0.7688], ["O", 0.74, 0.8865, 0.7903], ["O", 0.286, 0.0112, 0.8088], ["O", 0.255, 0.2924, 0.2251], ["O", 0.7544, 0.1916, 0.4211], ["O", 0.2029, 0.9607, 0.5686], ["O", 0.6078, 0.8247, 0.4533], ["Ti", 0.9096, 0.2019, 0.38], ["Zn", 0.1548, 0.5698, 0.5079], ["O", 0.4543, 0.1257, 0.208], ["O", 0.4524, 0.5924, 0.6259], ["O", 0.0761, 0.9818, 0.7499], ["Zn", 0.6885, 0.257, 0.839], ["O", 0.2688, 0.237, 0.4844], ["Zn", 0.951, 0.0369, 0.784], ["Zn", 0.5877, 0.0031, 0.4541], ["O", 0.1724, 0.3731, 0.6683], ["O", 0.8472, 0.1612, 0.6218], ["Zn", 0.3889, 0.1037, 0.3513], ["O", 0.6075, 0.2459, 0.6583], ["O", 0.4974, 0.0523, 0.3046], ["O", 0.9588, 0.4625, 0.6165], ["O", 0.0176, 0.1865, 0.3158], ["O", 0.99, 0.1586, 0.8406], ["O", 0.6294, 0.1034, 0.7898], ["Zn", 0.5529, 0.453, 0.4069], ["O", 0.1787, 0.9203, 0.4578], ["Zn", 0.8527, 0.6455, 0.4007], ["Zn", 0.3469, 0.1758, 0.8545], ["O", 0.4068, 0.8076, 0.7748], ["Zn", 0.3295, 0.9866, 0.2539], ["Zn", 0.9283, 0.0277, 0.5831], ["H", 0.8457, 0.2596, 0.2157], ["H", 0.7781, 0.7471, 0.2325], ["H", 0.7225, 0.9594, 0.2052], ["H", 0.1944, 0.2453, 0.197], ["H", 0.1578, 0.7778, 0.8891], ["H", 0.4703, 0.879, 0.8992], ["H", 0.7414, 0.9167, 0.916], ["H", 0.2127, 0.0632, 0.9312]]}, "definitions": "The barrier for holes is the channel's valence edge less the insulator's, and that for electrons is the insulator's conduction edge less the channel's. By our own rule, the glass's valence edge passes over one filled level for every 20 anions, which in oxides usually puts it 0.2 to 0.7 eV under the highest, and with nitrogen can put it further. Its conduction edge passes over up to as many empty levels that are spread over fewer than ten atoms.", "run_times": ["r²SCAN and HSE06 on the channel in our DFT code, 2 runs (3 to 12 atoms): 8 to 30 s each on 16 vCPUs (AMD EPYC, Intel Xeon).", "melt, quench and vibrations of the glass with PET-MAD, 6 runs (134 atoms): 3,195 to 3,720 s each on 4 vCPUs (AMD EPYC).", "r²SCAN relaxation of the glass in our DFT code, 6 runs (134 atoms): 201 to 1,244 s each on 16 vCPUs (AMD EPYC).", "levels of the glass in our DFT code, once with HSE06 and twice with dielectric-dependent PBE0, 6 runs (134 atoms): 561 to 861 s each on 16 vCPUs (AMD EPYC).", "melt and quench of the film with PET-MAD, 16 runs (159 atoms): 2,853 to 3,255 s each on 4 vCPUs (AMD EPYC).", "relaxation of the sheet on the film with PET-MAD and D3, 16 runs (195 atoms): 641 to 997 s each on 4 vCPUs (AMD EPYC).", "r²SCAN+rVV10 relaxation of the stack in our DFT code, 16 runs (195 atoms): 71 to 270 s each on 16 vCPUs (AMD EPYC, Intel Xeon)."]}